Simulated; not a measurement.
{"formula": "BaAgTeF", "space_group": "P4/nmm", "property": "infrared spectrum", "method": {"name": "r²SCAN+rVV10, from the harmonic vibrations at Γ and the Born charges, with the response to a field in r²SCAN", "program": "dft", "known_error": "In our tests of r²SCAN on 200 measured infrared and Raman lines of 41 crystals, half of the frequencies were within 1.6% and nine in ten within 7%, soft ones worst, but no intensity was compared with a measurement."}, "notes": ["By symmetry, the optical modes are 2A1g + 2B1g + 4Eg, seen in Raman spectra alone; and 3A2u + 3Eu, seen in infrared spectra alone.", "The lines are at their harmonic, transverse frequencies. Stability away from Γ wasn't calculated. Intensities are areas, averaged over directions and for a mole of the formula as it's written. A relative one has the largest as 100, and is null where symmetry forbids the line. Brackets give the direction of the field that is absorbed. Only the main shares of the kinetic energy are given. A line with no motion named may still stretch bonds.", "The values leave out spin–orbit coupling.", "The remaining notes are on the crystal's structure and ground state.", "r²SCAN+rVV10 puts Cu's and Ag's filled d levels too high, so such a compound's gap is typically 0.6 to 1.1 eV too narrow, and can close.", "With spin–orbit coupling a gap in r²SCAN+rVV10 is usually too narrow, so it needn't be nearer the real one than the gap without."], "caution": "Some of these results are doubtful; see the notes after them.", "structure": {"origin_choice": 2, "cell": {"a": 4.529, "c": 9.545}, "sites": [["Ag", "2a", 0.75, 0.25, 0], ["Ba", "2c", 0.25, 0.25, 0.3538], ["Te", "2c", 0.25, 0.25, 0.8129], ["F", "2b", 0.75, 0.25, 0.5]], "relaxed_in": "r²SCAN+rVV10", "starting_structure": "a calculated one from the Materials Project"}, "values": {"infrared_active_lines": 6, "strongest_line_cm-1": 202, "its_intensity_km_per_mol": 337, "total_intensity_km_per_mol": 906, "highest_polar_longitudinal_frequency_cm-1": 319, "lines": [{"frequency_cm-1": 34, "symmetry": "Eg", "relative_intensity": null, "raman_active": true, "kinetic_energy": "Ag 62%, Te 33%"}, {"frequency_cm-1": 58, "symmetry": "Eu (⊥ c)", "relative_intensity": 0, "raman_active": false, "kinetic_energy": "Ag 60%, Ba 35%"}, {"frequency_cm-1": 68, "symmetry": "A2u (∥ c)", "relative_intensity": 8, "raman_active": false, "kinetic_energy": "Ba 58%, Ag 23%, Te 17%"}, {"frequency_cm-1": 75, "symmetry": "B1g", "relative_intensity": null, "raman_active": true, "kinetic_energy": "Ag 100%"}, {"frequency_cm-1": 89, "symmetry": "Eg", "relative_intensity": null, "raman_active": true, "kinetic_energy": "Ba 75%, Ag 18%"}, {"frequency_cm-1": 100, "symmetry": "Eu (⊥ c)", "relative_intensity": 44, "raman_active": false, "kinetic_energy": "Te 67%, Ba 19%"}, {"frequency_cm-1": 107, "symmetry": "A1g", "relative_intensity": null, "raman_active": true, "kinetic_energy": "Ba 60%, Te 40%"}, {"frequency_cm-1": 112, "symmetry": "A2u (∥ c)", "relative_intensity": 19, "raman_active": false, "kinetic_energy": "Ag 49%, Te 47%"}, {"frequency_cm-1": 122, "symmetry": "Eg", "relative_intensity": null, "raman_active": true, "kinetic_energy": "Te 62%, Ag 20%, Ba 17%"}, {"frequency_cm-1": 132, "symmetry": "A1g", "relative_intensity": null, "raman_active": true, "kinetic_energy": "Te 60%, Ba 40%"}, {"frequency_cm-1": 202, "symmetry": "Eu (⊥ c)", "relative_intensity": 100, "raman_active": false, "kinetic_energy": "F 89%", "motion": "stretches Ba–F"}, {"frequency_cm-1": 205, "symmetry": "B1g", "relative_intensity": null, "raman_active": true, "kinetic_energy": "F 100%", "motion": "stretches Ba–F"}, {"frequency_cm-1": 232, "symmetry": "Eg", "relative_intensity": null, "raman_active": true, "kinetic_energy": "F 98%", "motion": "stretches Ba–F"}, {"frequency_cm-1": 249, "symmetry": "A2u (∥ c)", "relative_intensity": 98, "raman_active": false, "kinetic_energy": "F 89%", "motion": "stretches Ba–F"}]}, "ground_state": {"method": "r²SCAN+rVV10", "program": "dft", "energy_above_hull_meV_per_atom": 0, "magnetic_order": "none"}, "notes_on_the_results": {"notes": ["The second strongest line, at 249 cm⁻¹, is 98% as strong as the strongest, so a small error could make them change places.", "The Born charges, as means over directions and each element's atoms, are 0.95 for Ag, 3.04 for Ba, −2.11 for Te and −1.88 for F."]}, "run_times": {"this_property": ["r²SCAN+rVV10 finite-difference Γ-point phonons with their ground state (8 atoms, 72 k-points): 1.8 min on 16 vCPUs (AMD EPYC).", "r²SCAN DFPT permittivity and Born charges with their ground state (8 atoms, 72 k-points, 576-point k-mesh for the field's response in a reduced basis): 11 min on 4 vCPUs (Intel Xeon).", "Together these used 72 vCPU-minutes."]}}